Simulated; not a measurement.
{"formula": "Ba2LaAg5S6", "space_group": "C2/m", "property": "point defect", "of": {"defect": "K on Ba's site"}, "method": {"name": "HSE06 supercell at one k-point, with the atoms held where r²SCAN left them after a search in PBEsol, and corrected for its size", "program": "VASP 6.6.1, with our DFT code for the band gap and the permittivities, and pydefect 0.10.1 for the correction"}, "notes": ["Charges from +1 to −1 were calculated, in a supercell of 56 atoms whose images lie 9.5 Å apart. There, at one mean-value k-point, away from Γ, VASP relaxed ten defect structures with PBEsol, and then, with r²SCAN, the best at each charge that the defect held. A relaxation stops, often at its first step in the second functional, once it is predicted to gain under 4 meV more in the first or 8 meV in the second, and that gain is counted. One that runs out of steps may have up to 50 meV left. The size correction (after Kumagai and Oba) uses a static permittivity of 13.2 to 14.9 by axis.", "Only the nearest neighbours are listed, so longer bonds may be left out.", "A shallow level's depth isn't the hybrid's own, since the model takes its mass and permittivity from the study in r²SCAN.", "The remaining notes are on the crystal's structure and ground state.", "r²SCAN puts Cu's and Ag's filled d levels too high, so such a compound's gap is typically 0.6 to 1.1 eV too narrow, and can close."], "caution": "Some of these results are doubtful; see the notes after them.", "structure": {"cell": {"a": 14.033, "b": 4.266, "c": 11.261, "beta": 94.75}, "sites": [["Ag", "2a", 0, 0, 0], ["Ag", "4i", 0.0195, 0, 0.2533], ["Ag", "4i", 0.3563, 0, 0.0358], ["Ba", "4i", 0.251, 0, 0.709], ["La", "2d", 0, 0.5, 0.5], ["S", "4i", 0.1322, 0, 0.4477], ["S", "4i", 0.1581, 0, 0.0996], ["S", "4i", 0.414, 0, 0.2574]], "relaxed_in": "r²SCAN", "starting_structure": "a measured one from the Crystallography Open Database"}, "values": {"host_band_gap_eV": 2.25, "stable_charges": [0, -1], "transition_levels": [{"charges": "0/-1", "above_valence_band_eV": 0.06, "below_conduction_band_eV": 2.19, "kind": "shallow acceptor"}]}, "ground_state": {"method": "r²SCAN", "program": "our DFT code", "energy_above_hull_meV_per_atom": 0, "magnetic_order": "none"}, "notes_on_the_results": {"notes": ["VASP then ran HSE06 on two of the defect's structures and on the perfect cell, with the atoms held. Those are the states that were stable in r²SCAN or might become so, and the hybrid hasn't tested any other charge. The valence-band top is the perfect cell's highest level, moved by r²SCAN's step from its k-point to the true top, and the gap of 2.3 eV is HSE06's by our DFT code.", "As the Fermi level rises through the gap, the defect's charge goes from 0 to −1. (0/−1) is shallow: no deeper state of its hole was found, and a hydrogen-like model with a calculated band mass of 0.94 free-electron masses binds it by roughly 0.064 eV. No positive state was found to be stable in the gap.", "Counting from the valence-band top, the study from r²SCAN's energies, in the same gap, has (0/−1) shallow, about 0.064 eV from the valence-band top by a hydrogen-like model.", "At a charge of −1, it has 7 S at 3.25 to 3.34 Å and 4 Ag at 3.83 to 3.88 Å, where Ba had 7 S at 3.19 to 3.29 Å and 4 Ag at 3.85 Å.", "In HSE06 some of the charge is in a band at a charge of 0, so that state is left out.", "Much of the conduction-band bottom lies on La, whose 4f levels r²SCAN misplaces, so the defect's levels are less sure than usual.", "These further numbers aren't settled. A state at a charge of 0 isn't counted, since some of the charge is in a band. If it is counted, then by HSE06's own states, at 0 and −1, (0/−1) lies 0.16 eV above the valence-band top. The energy of so spread a hole depends on the cell. At its one k-point, the perfect crystal's highest filled level lies 0.10 eV below the valence-band top, and the hole gains up to 0.10 eV by exchange with itself."], "on_the_method": {"known_error": "Only two deep acceptors' levels were checked, which were 0.06 and 0.13 eV deeper than measured."}}, "run_times": {"this_property": ["Our DFT code, r²SCAN single point (14 atoms, 36 k-points): 9 s on 4 vCPUs (AMD EPYC 9R45).", "Our DFT code, HSE06 single point with band energies (14 atoms, 36 k-points, bands at 2 k-points): 2.4 min on 16 vCPUs (AMD EPYC).", "Our DFT code, r²SCAN single point with band energies (14 atoms, 60 k-points, bands at 4 k-points): 10 s on 4 vCPUs (AMD EPYC).", "Our DFT code, r²SCAN DFPT Γ-point phonons, permittivity and Born charges with their ground state (14 atoms, 60 k-points, further k-points of its own for the field's response): 69 s on 16 vCPUs (AMD EPYC).", "pydefect, finite-size charge corrections, 11 runs: 2 to 3 s each on 4 vCPUs (AMD EPYC), summing to 25 s.", "Its runs, timed or not, include those on the perfect crystal, and the semilocal search for the defect's structures."]}}